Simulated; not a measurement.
{"formula": "Bi(SeO3)Cl", "space_group": "Pnma", "property": "orbital make-up of the electronic states", "method": {"name": "r²SCAN, with Löwdin's projections of the states", "program": "our DFT code", "known_error": "In our tests on 61 crystals, our DFT code and VASP agreed within 0.05 eV on a centre and 1 point on a share nine times in ten, but another choice of orbitals often changes a share by 10 to 60% of itself, and typically moves a centre by 0.1 eV, or by 0.3 for an early metal's d and 0.7 for a metal's p."}, "notes": ["Our DFT code projects the states on free atoms' orbitals, made orthogonal by Löwdin's method, and our own script averages over energy, so counts and shares are approximate.", "A shell's centre is the mean energy of the middle 80% of its filled states, over all its element's atoms, and its marks are the means around their 10% and 90% points. Its count includes its share of the bonds, so a formally empty shell has one too.", "What a shell has below the lowest energy that is counted, as in the 2s bands of N, O and F, is left out, so its count can be short.", "Energies are from the valence-band top, and states are counted down to −12 eV, or −17 for Bi 6s. A shell may have gaps between its marks, so its centre is a mean and needn't be a level. Weight in a distant band can pull a mark far out, and the centre too.", "The shares of the highest filled and the lowest empty state are means over any states that are degenerate with them. Those within 0.3 eV can differ, since a flatter band nearby can outweigh that state.", "The rest of the states lies in shells that aren't named, such as most elements' outer s, or in no orbital, as between the atoms.", "These states are calculated without spin–orbit coupling, which would split Bi 6p and Se 4p.", "The remaining notes are on the crystal's structure and ground state.", "With spin–orbit coupling a gap in r²SCAN is usually too narrow, so it needn't be nearer the real one than the gap without."], "values": {"filled_shells": {"Bi 6s": {"electrons_per_atom": 1.9, "centre_eV": -8.03, "lower_mark_eV": -11.1, "upper_mark_eV": -1.0}, "Bi 6p": {"electrons_per_atom": 1.3, "centre_eV": -3.55, "lower_mark_eV": -6.1, "upper_mark_eV": -1.4}, "Se 4p": {"electrons_per_atom": 2.1, "centre_eV": -4.65, "lower_mark_eV": -6.7, "upper_mark_eV": -1.2}, "Cl 3p": {"electrons_per_atom": 5.6, "centre_eV": -1.12, "lower_mark_eV": -2.9, "upper_mark_eV": -0.4}, "O 2p": {"electrons_per_atom": 4.9, "centre_eV": -2.63, "lower_mark_eV": -6.6, "upper_mark_eV": -0.5}}, "shares_within_0.3_eV_of_the_valence_band_top_percent": {"O 2p": 53, "Cl 3p": 28, "Bi 6s": 10, "Se 4p": 3, "Bi 6p": 1, "the rest": 5}, "shares_within_0.3_eV_of_the_conduction_band_bottom_percent": {"Bi 6p": 51, "Se 4p": 19, "O 2p": 10, "Cl 3p": 3, "the rest": 16}, "shares_of_the_highest_filled_state_percent": {"O 2p": 58, "Cl 3p": 19, "Bi 6s": 11, "Se 4p": 4, "Bi 6p": 1, "the rest": 7}, "shares_of_the_lowest_empty_state_percent": {"Bi 6p": 63, "Se 4p": 10, "O 2p": 6, "Cl 3p": 2, "Bi 6s": 1, "the rest": 18}}, "structure": {"cell": {"a": 11.904, "b": 5.336, "c": 7.006}, "sites": [["Bi", "4c", 0.0497, 0.25, 0.2049], ["Se", "4c", 0.2886, 0.25, 0.5131], ["Cl", "4c", 0.4395, 0.25, 0.8913], ["O", "4c", 0.2302, 0.25, 0.2923], ["O", "8d", 0.1166, 0.5112, 0.976]], "relaxed_in": "r²SCAN", "starting_structure": "a measured one from the Crystallography Open Database"}, "ground_state": {"method": "r²SCAN", "program": "our DFT code", "energy_above_hull_meV_per_atom": 0, "magnetic_order": "none"}, "notes_on_the_results": {"notes": ["The remaining notes are on the crystal's structure and ground state.", "The crystal's relaxation began in space group Pna2_1 with 24 atoms in the primitive cell, and ended within 0.03 Å of the higher symmetry of space group Pnma.", "Without spin–orbit coupling, a wide gap in r²SCAN of an oxide of Bi is typically within about 10% of the measured edge of absorption."]}, "run_times": {"this_property": ["Our DFT code, r²SCAN single point with density of states (24 atoms, 60 k-points, 440-point k-mesh for the density of states): 76 s on 16 vCPUs (AMD EPYC)."]}}